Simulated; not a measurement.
{"formula": "BaRh6Ga12", "space_group": "R-3m", "property": "plasma frequency and Fermi velocity", "method": {"name": "r²SCAN", "program": "The DFT code and BoltzTraP2 26.3.1", "known_error": "In our tests on 28 metals, its plasma frequencies missed the measured ones by 13% in the median and were mostly too high, most of all in the magnets Fe and FeSn, at 1.7 and 2.6 times the measured."}, "notes": ["BoltzTraP2 interpolated the bands from 580 irreducible k-points. The sums over the Fermi surface are at 300 K, without spin–orbit coupling. The plasma frequency is Drude's, unscreened. All electrons are taken to have one mean free path λ, which isn't calculated. Correlations that make electrons heavier are left out."], "values": {"plasma_frequency_eV": 3.27, "rms_fermi_velocity_1e5_m_per_s": 5.03, "resistivity_times_mean_free_path_1e-16_ohm_m2": 25.5, "lowest_plasma_frequency_eV": 2.98, "highest_plasma_frequency_eV": 3.4, "resistivity_times_mean_free_path_along_best_axis_1e-16_ohm_m2": 24.0, "resistivity_times_mean_free_path_along_worst_axis_1e-16_ohm_m2": 29.1}, "structure": {"cell": {"a": 11.382, "c": 8.653}, "sites": [["Ba", "3a", 0, 0, 0], ["Rh", "18h", 0.1374, 0.8626, 0.5907], ["Ga", "18g", 0.3829, 0, 0.5], ["Ga", "18h", 0.0948, 0.9052, 0.3211]], "relaxed_in": "r²SCAN", "starting_structure": "a calculated one from the Alexandria database"}, "ground_state": {"method": "r²SCAN", "program": "dft", "energy_above_hull_meV_per_atom": 20, "magnetic_order": "none"}, "notes_on_the_results": {"notes": ["The plasma frequency is 3.40 eV in the ab plane and 2.98 along c, with a root mean square of 3.27. On their own k-mesh, these sums have 0.27 states per eV and atom at the Fermi level.", "The resistivity times λ is 24.0 × 10⁻¹⁶ Ω m² in the ab plane and 29.1 along c, with a harmonic mean of 25.5."]}, "run_times": {"this_property": ["r²SCAN single point with band energies, 7 runs (19 atoms, 175 k-points): from 12 s (bands at 34 k-points) to 88 s (bands at 580 k-points) on 16 vCPUs, summing to 5.2 min.", "BoltzTraP2, band interpolation and Boltzmann transport, 4 runs (19 atoms): from 3 s (6 bands, 34 irreducible k-points) to 5 s (6 bands, 580 irreducible k-points) on 4 vCPUs (Intel Xeon), summing to 15 s.", "Together these used 85 vCPU-minutes."]}}